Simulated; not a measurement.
{"formula": "NdVO4", "space_group": "I4_1/amd", "property": "the optical frequencies, with the atoms that move in each", "method": {"name": "lattice dynamics at Γ, starting from the crystal as relaxed in revTPSS", "program": "VASP 6.6.1", "run_in": "revTPSS", "as_run": ["VASP calculated the vibrations at Γ from displacements in revTPSS, for the relaxed crystal."], "in_general": "The harmonic frequencies at the zone centre of the primitive cell are calculated in the ground state's own method and magnetic order, for a metal or an insulator. They leave out the longitudinal shift, anharmonicity and the rest of the zone, so they can't show that a crystal is stable. Against 15 or more crystals' measurements, r²SCAN's and HSE06's highest frequency was typically 2 or 3% off, more if soft. Our DFT code gives the force constants, or VASP the forces on displaced atoms, from which our own scripts take them. The scripts impose the crystal's symmetry and the acoustic sum rule, and find the modes.", "caveats": ["Our PAW files hold the 4f electrons of Nd in the core, as those of a trivalent ion, so its 4f moments and levels are left out unless a method treats that shell by name."]}, "notes": ["VASP calculated the vibrations at Γ from displacements in revTPSS, for the relaxed crystal."], "structure": {"origin_choice": 2, "cell": {"a": 7.386, "c": 6.43}, "sites": [["Nd", "4a", 0, 0.75, 0.125], ["V", "4b", 0, 0.25, 0.375], ["O", "16h", 0, 0.0703, 0.2049]], "relaxed_in": "revTPSS", "starting_structure": "a measured one from the Crystallography Open Database"}, "values": {"lowest_optical_vibration_at_Γ_in_cm⁻¹": 87, "highest_vibration_at_Γ_without_the_longitudinal_shift_in_cm⁻¹": 873}, "notes_on_the_results": {"notes": ["Optical vibrations at Γ in cm⁻¹, each with the element that has the largest share of its kinetic energy: 87 (100% O), 113 (×2, 55% Nd), 126 (85% Nd), 154 (×2, 54% O), 156 (100% O), 163 (×2, 38% O), 225 (46% O), 237 (×2, 67% O), 241 (50% O), 258 (100% O), 263 (×2, 91% O), 294 (×2, 79% O), 325 (100% O), 368 (×2, 89% O), 376 (100% O), 438 (68% O), 443 (100% O), 464 (77% O), 768 (×2, 67% O), 794 (61% O), 800 (66% O), 807 (×2, 69% O), 861 (100% O), 873 (100% O). In a polar crystal these are the transverse frequencies.", "Each element's frequency in cm⁻¹, if one of its atoms moved in every primitive cell, all in step, with the other atoms held, as a root mean square over sites and directions: Nd 144, V 501 and O 480. The root mean square of all the frequencies at Γ, with the three acoustic ones as zero, is 446 cm⁻¹."]}, "run_times": {"this_calculation": ["VASP, revTPSS forces in one displaced cell for Γ phonons, 8 runs (12 atoms, 45 k-points): 66 s to 2.1 min each on 16 vCPUs, summing to 13 min."]}}